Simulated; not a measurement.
{"formula": "Ba5Ga4", "space_group": "C2/m", "property": "magnetic ground state among collinear orders", "method": {"name": "r²SCAN", "program": "dft", "known_error": "On metals with no moment on V to Ni or in an f shell in our tests, it told rightly whether a magnet has a net moment or is an antiferromagnet in 4 of 7, gave moments to 7 of 18 that have no magnetic order, and made weak magnets' moments several times too large. Its competing phases and elements may have used any of our builds. Put on one zero, their energies agreed within 0.13 meV per atom in nine of ten, but about one magnetic run in fifty ended in another state."}, "notes": ["The moments are spins alone, and a site's is that within a sphere whose radius is about 0.4 of its atom's shortest bond.", "A label such as Ba2 counts that element's sites, in the structure's order."], "caution": "Some of these results are doubtful; see the notes after them.", "structure": {"cell": {"a": 10.054, "b": 5.892, "c": 11.202, "beta": 107.37}, "sites": [["Ba", "2a", 0, 0, 0], ["Ba", "4i", 0.1379, 0, 0.3984], ["Ba", "4i", 0.2728, 0, 0.8166], ["Ga", "4i", 0.3805, 0, 0.1512], ["Ga", "4i", 0.4714, 0, 0.3842]], "relaxed_in": "r²SCAN", "starting_structure": "a calculated one from the Alexandria database"}, "values": {"magnetic_order": "ferromagnetic", "kind_of_order_is_decided_in_this_method": false, "net_moment_μB_per_formula_unit": 0.65, "magnetisation_T": 0.024, "site_moments_μB": {"Ba2": 0.05}, "spin_polarisation_at_fermi_level_percent": -9, "list_of_orders": [{"order": "parallel spins", "energy_meV_per_magnetic_atom": 0}, {"order": "no moments", "energy_meV_per_magnetic_atom": 3.5}]}, "ground_state": {"method": "r²SCAN", "program": "dft", "energy_above_hull_meV_per_atom": 26}, "notes_on_the_results": {"notes": ["By their coarse meshes of k-points, the list's energies can be several meV off.", "The polarisation is averaged over about 0.1 eV, and is negative since it favours the minority spin.", "The magnetic order is undecided, since no order with opposed spins was tried. The values are for parallel spins. DFT often gives a metal weak moments that the real one lacks, so this one's may not be real.", "This is the lowest state found from two collinear starts. The list's distances and energies, per magnetic atom, are from rougher runs with fewer k-points, on the structure relaxed from parallel spins. With the two compared states relaxed and with the full k-points, the best other state lies 2.1 meV per magnetic atom higher. Most of the moment lies outside the spheres of the atoms that count as magnetic, so these energies aren't couplings between those atoms' spins. The atoms that count as magnetic here are 4/5 of the Ba."]}}